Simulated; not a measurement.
{"formula": "Tm2ZnS4", "space_group": "Pnma", "property": "surface energy and band edges", "of": {"face": "(1 0 0)", "termination": "Tm, with 2 S at 0.88 Å beneath it as cut"}, "method": {"name": "r²SCAN on a slab, with HSE06 for the band edges that are marked so", "program": "our DFT code", "known_error": "In our tests on ten faces, ionisation energies were on average 0.4 eV off in HSE06 and 0.8 in r²SCAN, and up to 1.1 and 1.7 too low (MgO), and seven faces' affinities 0.3 and 0.4 eV off on average, and up to 0.9 and 1.2; the surface energy is untested."}, "notes": ["The band edges are the crystal's own, and leave out the face's states in the gap.", "The cut breaks 12.4 Tm–S (2.71 to 2.73 Å) bonds per nm², for the two new faces together.", "The band edges leave out the 4f levels of Tm, which may really lie in the gap and set the ionisation energy or the affinity.", "The slab is bare and stoichiometric. A learned potential (PET-OMat) chose its cut and starting positions, from which r²SCAN relaxed it, with its middle held. A reconstruction may have been missed.", "The remaining notes are on the crystal's structure and ground state.", "Tm is calculated as trivalent, with its 4f electrons held in the core, so their moment and levels are left out. Its PAW file is pslibrary's, regenerated with an added f projector that was set by agreement with VASP.", "Tm's empty 4f level may really lie below the conduction band, and narrow the gap.", "The gap in r²SCAN is usually too narrow, unless a real 4f level lies inside it."], "caution": "Some of these results are doubtful; see the notes after them.", "values": {"surface_energy_J_per_m2": 0.85, "ionisation_energy_eV": 6.83, "electron_affinity_eV": 4.05, "ionisation_energy_hse06_eV": 7.21, "electron_affinity_hse06_eV": 3.84, "gap_at_face_eV": 2.43, "filled_surface_states_above_valence_top_eV": 0.35, "tensile_surface_stress_averaged_over_directions_N_per_m": -2.6, "outer_atoms_move_out_from_slab_middle_A": {"Tm": -1.56}}, "structure": {"cell": {"a": 13.311, "b": 7.748, "c": 6.253}, "sites": [["Tm", "4a", 0, 0, 0], ["Tm", "4c", 0.2345, 0.25, 0.4962], ["Zn", "4c", 0.4084, 0.25, 0.912], ["S", "4c", 0.0707, 0.25, 0.7442], ["S", "4c", 0.4099, 0.25, 0.2761], ["S", "8d", 0.1681, 0.5121, 0.2436]], "relaxed_in": "r²SCAN", "starting_structure": "a measured one from the Crystallography Open Database", "slab": {"atoms": 56, "thickness_A": 26.6, "surface_cell": {"a": 6.25, "b": 7.75, "gamma": 90.0}}}, "ground_state": {"method": "r²SCAN", "program": "our DFT code", "energy_above_hull_meV_per_atom": 10, "magnetic_order_without_4f_moments": "none"}, "notes_on_the_results": {"notes": ["Relaxing moves Tm atoms by up to 1.8 Å, so the values are of a face that has rearranged, and may no longer end as it was cut.", "The remaining notes are on the crystal's structure and ground state.", "Learned potentials relaxed some other structures of this formula and put them higher, and DFT didn't calculate them, so one may still be lower."]}, "run_times": {"this_property": ["The learned potential PET-OMat, first guess at the structure, which DFT may not use (28 atoms): 9 s on 4 vCPUs (AMD EPYC).", "The learned potential PET-OMat, screening and relaxations of candidate slabs, 4 runs (at most 128 atoms): from 83 s (1 face) to 7.0 min (13 faces) on 16 vCPUs (AMD EPYC), summing to 12 min.", "Our DFT code, r²SCAN relaxation in a fixed cell, 6 runs (cell with vacuum): from 26 s (28 atoms, 9 k-points, 5 steps) to 3.0 min (84 atoms, 6 k-points, 5 steps) on 16 vCPUs (Intel Xeon), summing to 8.1 min.", "Our DFT code, r²SCAN single point, 5 runs (cell with vacuum): from 29 s (56 atoms, 12 k-points) to 57 s (84 atoms, 8 k-points) on 16 vCPUs (Intel Xeon), summing to 3.7 min.", "Our DFT code, r²SCAN single point, 7 runs: from 32 s (28 atoms, 4 k-points, cell with vacuum) to 73 s (28 atoms, 12 k-points, cell with vacuum) on 4 vCPUs (Intel Xeon), summing to 6.4 min.", "Our DFT code, r²SCAN single point with band energies, 3 runs (cell with vacuum): from 83 s (56 atoms, 12 k-points, bands at 16 k-points) to 3.5 min (84 atoms, 8 k-points, bands at 14 k-points) on 16 vCPUs (Intel Xeon), summing to 8.2 min.", "Our DFT code, r²SCAN single point with band energies (28 atoms, 18 k-points, bands at 1 k-point): 26 s on 4 vCPUs (Intel Xeon).", "Our DFT code, HSE06 single point (28 atoms, 18 k-points): 1.9 min on 32 vCPUs (Intel Xeon).", "Our DFT code, HSE06 single point, 3 runs (cell with vacuum): from 7.5 min (28 atoms, 4 k-points) to 42 min (56 atoms, 2 k-points) on 16 vCPUs (Intel Xeon), summing to 78 min.", "Together these used 31 vCPU-hours.", "These runs were for 3 cuts of its faces together."]}}